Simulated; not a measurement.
{"formula": "V2CoPd", "space_group": "P4/mmm", "property": "magnetocrystalline anisotropy and orbital moments", "method": {"name": "r²SCAN with spin–orbit coupling, in the projected form, by second variation, summed by tetrahedra", "program": "dft", "known_error": "On 20 ferromagnetic metals in our tests, given their measured structures and orders, it had the measured easy direction for 16 and the anisotropy constant within a factor of two for 10, but another order can reverse its sign. r²SCAN has no unique form for spins that can tilt. On 60 random magnets with small cells, in the DFT code but with smearing, older PAW data and coarser k-meshes, the spin–orbit part in its multicollinear form, which we trust less, differed from the projected form's by a median of 21%, and had the other sign for 6. In the projected form, second variation came within 10% of self-consistent runs for 56 of the 58 of those that had both."}, "notes": ["The anisotropy is for 0 K, and includes the dipolar energy. We haven't tested the orbital moments against measurements.", "The remaining notes are on the crystal's structure and ground state.", "r²SCAN puts the magnetic metals Cr, Fe and Co too low in energy beside many of their compounds, so one that has been made can seem unstable, most of all where that element is among its competing phases.", "r²SCAN can give a metal moments that are too large, or that the real one lacks, and can choose the wrong order."], "caution": "Some of these results are doubtful; see the notes after them.", "structure": {"cell": {"a": 2.661, "c": 7.311}, "sites": [["V", "2g", 0, 0, 0.2288], ["Co", "1c", 0.5, 0.5, 0], ["Pd", "1d", 0.5, 0.5, 0.5]], "relaxed_in": "r²SCAN", "starting_structure": "a calculated one from the Alexandria database"}, "values": {"anisotropy_constant_MJ_per_m3": 0.079, "anisotropy_energy_meV_per_magnetic_atom": 0.0085, "easy_axis": "c", "hard_axis": "[110]", "direction_is_clear_of_the_k_point_error": true, "orbital_moments_μB": {"spins along c": {"V": -0.01, "Co": 0.053, "Pd": 0.002}, "spins along [1 −1 0]": {"V": -0.002, "Co": 0.042, "Pd": 0.007}}}, "ground_state": {"method": "r²SCAN", "program": "dft", "energy_above_hull_meV_per_atom": 67, "magnetic_order": "antiferromagnetic", "kind_of_order_is_decided_in_this_method": false}, "notes_on_the_results": {"notes": ["In the calculated order, spins are opposed in half of the Co–V pairs at 2.52 Å and in all of the Co–Co pairs at 2.66 Å. The real crystal's pattern can be another.", "Spin–orbit coupling is added to the collinear state by second variation. In r²SCAN the spin moments within atomic spheres are V ±0.74, Co ±1.33, Pd ±0.03 μB. The magnetic atoms are taken to be those of V and Co.", "The easiest direction is c. Spins along [1 −1 0] cost 0.0085 meV per magnetic atom more, and along [110], the hardest, 0.0356. The barrier between the first two is K = 0.079 MJ/m³, to within about 0.030 from the k-points and how they are summed. The order has less symmetry than the crystal, and these directions are for one of its domains.", "In meV per magnetic atom, the energy along [1 −1 0] less that along c is made of −0.0010 from spin–orbit coupling in second variation with smearing, −0.0022 from removing the smearing and +0.0117 from the dipolar fields between the atoms (without a sample's shape). Half the change in each element's spin–orbit energy is V +0.0083, Co −0.0087, Pd −0.0001. That splits what two elements cause together equally between them, and would add up to the first part if second order were exact. The shares leave out what removing the smearing adds, so they are at best a rough guide to which element causes the anisotropy.", "Orbital moments are means over a site's atoms, projected on orthogonalised (Löwdin) atomic orbitals, in second variation, and positive where parallel to the atom's spin.", "The elements' parts nearly cancel, so second variation may be far off a self-consistent result.", "The dipolar part is summed over the spin density of the run without spin–orbit coupling. It leaves out each atom's field on itself, taking an atom to be all the points that lie nearest to it. With touching spheres as the atoms, it would be +0.0115 meV per magnetic atom, in place of +0.0117.", "In its projected form, r²SCAN sees the spin density only along the direction that is being tested, so a tilt of the spins away from that direction has no exchange field.", "The finest k-mesh has 3,920 points. The directions' energies are summed on it by tetrahedra, which have no smearing but converge more slowly with the k-mesh. The density, the spin and orbital moments and the elements' shares have a Gaussian smearing of 0.1 eV. The PAW data and the cutoff, of 561 eV, are the defaults of the DFT code.", "The remaining notes are on the crystal's structure and ground state.", "In its magnetic order, a distortion strains the crystal by up to 0.6%, which is averaged out in the structure that is given."]}, "run_times": {"this_property": ["r²SCAN single point (8 atoms, 490 k-points, spin-polarised): 53 s on 4 vCPUs (Intel Xeon).", "NumPy and SciPy, dipolar sum over the spin density: 6 s on 4 vCPUs (Intel Xeon).", "r²SCAN single point with force-theorem magnetic anisotropy, continued from the converged state (8 atoms, 490 k-points, 3,920-point k-mesh for the non-self-consistent bands, spin-polarised): 12 min on 4 vCPUs (Intel Xeon).", "Together these used 53 vCPU-minutes."]}}